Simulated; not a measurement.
{"formula": "Nb2Co2Pt", "space_group": "P4/mbm", "property": "magnetic ground state among collinear orders", "method": {"name": "r²SCAN", "program": "dft", "known_error": "On metals of V to Ni other than oxides and halides in our tests, it told rightly whether a magnet has a net moment or is an antiferromagnet in 82 of 96, made strong magnets' net moments 14% too large on average, and gave moments to 13 of 22 that have no magnetic order. Its competing phases and elements may have used any of our builds. Put on one zero, their energies agreed within 0.13 meV per atom in nine of ten, but about one magnetic run in fifty ended in another state."}, "notes": ["The moments are spins alone, and a site's is that within a sphere whose radius is about 0.4 of its atom's shortest bond.", "The values with spin–orbit coupling rest on a further run, with no atom moved and the spins started along c. All the others leave it out.", "r²SCAN puts the magnetic metals Cr, Fe and Co too low in energy beside many of their compounds, so one that has been made can seem unstable, most of all where that element is among its competing phases.", "Plain r²SCAN's moments in the antiferromagnetic metals that we tested were about right where the measured ones are large, but 1 to 2 μB too high where those are about 2 μB or less. Plain r²SCAN also gives moments, small or large, to many metals that have no magnetic order."], "caution": "Some of these results are doubtful; see the notes after them.", "structure": {"cell": {"a": 6.866, "c": 3}, "sites": [["Nb", "4g", 0.1726, 0.6726, 0], ["Co", "4h", 0.3713, 0.8713, 0.5], ["Pt", "2b", 0, 0, 0.5]], "relaxed_in": "r²SCAN", "starting_structure": "a calculated one from the Open Quantum Materials Database"}, "values": {"magnetic_order": "antiferromagnetic", "kind_of_order_is_decided_in_this_method": true, "net_moment_μB_per_formula_unit": 0.0, "site_moments_μB": {"Co": [0.69, -0.69]}, "with_spin_orbit": {"sizes_of_spin_moments_μB": {"Co": 0.69}}, "without_it_on_the_same_k_points": {"sizes_of_spin_moments_μB": {"Co": 0.69}}, "list_of_orders": [{"order": "the ground state's order (spins opposed in none of the Co–Co pairs at 2.49 Å, all at 3.81 Å and none at 5.38 Å)", "energy_meV_per_magnetic_atom": -11.1}, {"order": "spins opposed in all of the Co–Co pairs at 2.49 Å, half at 3.81 Å and none at 5.38 Å", "energy_meV_per_magnetic_atom": -5.8}, {"order": "spins opposed in half of the Co–Co pairs at 2.49 Å, half at 3.81 Å and half at 5.38 Å", "energy_meV_per_magnetic_atom": -4.5}, {"order": "spins opposed in none of the Co–Co pairs at 2.49 Å, half at 3.81 Å and all at 5.38 Å (0.5 μB on Co)", "energy_meV_per_magnetic_atom": -2.9}, {"order": "parallel spins (0.4 μB on Co)", "energy_meV_per_magnetic_atom": 0}]}, "ground_state": {"method": "r²SCAN", "program": "dft", "energy_above_hull_meV_per_atom": 21}, "notes_on_the_results": {"notes": ["By their coarse meshes of k-points, the list's energies can be several meV off.", "Spins are parallel out to 3.00 Å, and opposed in all of the Co–Co pairs at 3.82 Å and in none at 3.91 Å. The spins form (100) layers 1.8 Å apart, two up and two down.", "This is the lowest state found from 12 collinear starts. The list's distances and energies, per Co, are from rougher runs with fewer k-points, on the structure relaxed from parallel spins. With the two compared states relaxed and with the full k-points, this state lies 11.1 meV per Co below parallel spins. The list leaves out further states, from −2.5 up."]}}